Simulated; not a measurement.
{"formula": "Ti2Nb6Sn", "space_group": "C2/m", "property": "optical response and colour of a metal", "method": {"name": "r²SCAN", "program": "dft", "known_error": "In our tests on 21 metals, its reflectance near 633 nm missed the measured one by 4 percentage points in the median, but by 19 to 28 in copper, TiN and AuAl₂, and in an earlier test by 38 in VN."}, "notes": ["The spectrum is that of independent particles, without local fields or spin–orbit coupling. The free electrons' damping isn't calculated, but taken as 0.1 eV. The transitions between bands are smeared by 0.1 eV, and their lifetimes, which would smooth peaks and dips, are left out.", "A reflectance is a flat surface's at normal incidence, and the colour is that of its mirror reflection in daylight. They and ε are means over polarisations. The film is free-standing and has that mean ε, and the sunlight is AM1.5G. The sphere is far smaller than the wavelength, and a value for a range is a mean over photon energy.", "The lowest plasmon is taken as the first energy at which ε₁ rises through zero with an ε₂ under 2, or under 5 if that zero is sharp. The strongest peak of energy loss can lie far higher. Over 8 eV ε₁ often grazes zero, so the plasmon can be many eV wide, and another zero could have counted. Its energy hasn't been tested against measurement."], "values": {"unscreened_plasma_energy_of_free_electrons_eV": 2.99, "least_unscreened_plasma_energy_over_polarisations_eV": 2.74, "polarisation_of_plasmon_and_onset": "in the direction in which the crystal conducts best", "lowest_plasmon_eV": 19.62, "interband_onset_eV": null, "reflectance_percent": {"450 nm": 54, "550 nm": 57, "633 nm": 60, "650 nm": 61}, "permittivity_at_633_nm": {"ε1": -3.9, "ε2": 25}, "interband_ε2": {"0.5 eV": 115, "0.75 eV": 79, "1 eV": 59, "1.25 eV": 41, "1.5 eV": 33, "2 eV": 25, "3 eV": 18, "5 eV": 13}, "plasmonic_quality_−ε1/ε2_at_633_nm": 0.15, "colour_CIELAB": {"L*": 80, "a*": 1, "b*": 3, "C*": 4}, "sunlight_absorbed_by_an_opaque_piece_percent": 36, "daylight_through_a_10_nm_film_percent": 19, "width_of_hyperbolic_range_eV": 0.0, "absorption_of_a_small_sphere_in_water_um2_per_um3": {"400 to 700 nm": 13, "700 to 1350 nm": 3.8}, "mean_interband_ε2_from_800_to_2500_nm": 61}, "structure": {"cell": {"a": 13.775, "b": 4.713, "c": 5.514, "beta": 113.81}, "sites": [["Ti", "4i", 0.1205, 0, 0.573], ["Nb", "4i", 0.2312, 0, 0.1317], ["Nb", "4i", 0.3377, 0, 0.6734], ["Nb", "4i", 0.4459, 0, 0.2394], ["Sn", "2a", 0, 0, 0]], "relaxed_in": "r²SCAN", "starting_structure": "a calculated one from the Alexandria database"}, "ground_state": {"method": "r²SCAN", "program": "dft", "energy_above_hull_meV_per_atom": 82, "magnetic_order": "none"}, "notes_on_the_results": {"notes": ["The free electrons' plasma energy is 2.99 eV (3.2 at 7° from c, 3.0 nearly perpendicular to the bc plane and 2.7 along b). The plasmon is given for light polarised in the direction in which the crystal conducts best. That polarisation's ε₁ first rises through zero at 3.70 eV, but with an ε₂ of 17 that is too damped to count as a plasmon. The lowest zero that is sharp, or has little loss, is the plasmon at 19.62 eV.", "For light polarised in the direction in which the crystal conducts best, the ε₂ of the transitions between bands is already over 1 at 0.3 eV, the lowest energy that is looked at, so no onset is given. A clear window, in which it stays under 1 just above the plasmon, is looked for only where the plasmon lies under 5 eV.", "The absorption of a small sphere of it in water has no strong, clear peak between 0.5 and 5 eV, but rises to 39 μm² per μm³ by 5 eV. The sphere's plasmon needs ε₁ near −3.5 and a small ε₂.", "From 3.08 eV to 3.94 eV, ε₁ is negative for one polarisation and positive for another, and that is the widest of several such stretches. But to count as hyperbolic it has to be larger in size than ε₂ in both, and no such range is 0.05 eV wide. Within that stretch it comes nearest at 3.20 eV, where ε is −1.4 + 19i at 50° from c and 0.82 + 16i along b."]}, "run_times": {"this_property": ["r²SCAN single point with independent-particle optics (9 atoms, 384 k-points, 149 bands, k·p interpolation between the k-points): 5.6 min on 4 vCPUs (Intel Xeon)."]}}